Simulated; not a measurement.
{"formula": "SrVO2(SeO3)F", "space_group": "Pbca", "property": "point defect", "of": {"defect": "Cl on O's site", "site": ["O", "8c", 0.1284, 0.6122, 0.391]}, "method": {"name": "HSE06 supercell at one k-point, with the atoms held where r²SCAN left them after a search in PBEsol, and corrected for its size, with a higher spin's energy counted from its closed shell's by a second code", "program": "VASP 6.6.1, with our DFT code for the band gap and the permittivities, our DFT code for the energy of a higher spin against its closed shell, and pydefect 0.10.1 for the correction", "known_error": "Twenty donors' levels were 0.13 eV from measured ones on average, but the eight deeper than 0.1 eV were 0.3 off and the worst 1.2. None of those checks against measurement had a state whose energy was counted from its closed shell's by a second code, as one is here."}, "notes": ["The remaining notes are on the crystal's structure and ground state.", "In our tests on thirteen oxides of pentavalent V, the gap in r²SCAN was from 13% narrower than the measured one to 30% wider, and more often wider."], "caution": "Some of these results are doubtful; see the notes after them.", "values": {"host_band_gap_eV": 4.49, "stable_charges": [1, 0, -1], "transition_levels": [{"charges": "+1/0", "above_valence_band_eV": 3.18, "below_conduction_band_eV": 1.31}, {"charges": "0/-1", "above_valence_band_eV": 3.5, "below_conduction_band_eV": 0.99}]}, "structure": {"cell": {"a": 8.033, "b": 12.888, "c": 9.806}, "sites": [["Sr", "8c", 0.136, 0.1792, 0.2341], ["V", "8c", 0.0862, 0.5962, 0.9511], ["Se", "8c", 0.1707, 0.5915, 0.5542], ["O", "8c", 0.0484, 0.0158, 0.373], ["O", "8c", 0.1284, 0.6122, 0.391], ["O", "8c", 0.1363, 0.1545, 0.5692], ["O", "8c", 0.1859, 0.6684, 0.8428], ["O", "8c", 0.2288, 0.0387, 0.0575], ["F", "8c", 0.0982, 0.7011, 0.1061]], "relaxed_in": "r²SCAN", "starting_structure": "a measured one from the Crystallography Open Database"}, "ground_state": {"method": "r²SCAN", "program": "our DFT code", "energy_above_hull_meV_per_atom": 0, "magnetic_order": "none"}, "notes_on_the_results": {"notes": ["Charges from +1 to −1 were calculated, in a supercell of 144 atoms whose images lie 12.7 Å apart. There, at one mean-value k-point, away from Γ, VASP relaxed 13 defect structures with PBEsol, and then, with r²SCAN, the best at each charge that the defect held. A relaxation stops, often at its first step in the second functional, once it is predicted to gain under 4 meV more in the first or 8 meV in the second, and that gain is counted. One that runs out of steps may have up to 50 meV left. The size correction (after Kumagai and Oba) uses a static permittivity of 7.0 to 12.9 by axis. Of three sites it is on the one that is lowest at a charge of +1, by 0.39 and 0.50 eV in PBEsol. Its other charges were started only there, and on another site its levels may differ. Of the five sites that O has, only three were calculated.", "VASP then ran HSE06 on three of the defect's structures and on the perfect cell, with the atoms held. Those are the states that were stable in r²SCAN or might become so, and the hybrid hasn't tested any other charge. The valence-band top is the perfect cell's highest level, moved by r²SCAN's step from its k-point to the true top, and the gap of 4.5 eV is HSE06's by our DFT code.", "As the Fermi level rises through the gap, the defect's charge goes from +1 to 0, then −1. (+1/0) lies 3.18 eV above the valence-band top and 1.31 eV below the conduction-band bottom. (0/−1) lies 3.50 eV above the valence-band top and 0.99 eV below the conduction-band bottom.", "At a charge of +1, it has 1 Se at 2.29 Å and 2 Sr at 2.88 to 2.94 Å, where O had 1 Se at 1.66 Å and 2 Sr at 2.59 Å, and lies 0.4 Å off the site. At a charge of 0, with one unpaired electron and 56% of the atoms' spin on one Se, it has 2 Se at 2.71 to 3.27 Å, 2 Sr at 2.78 Å, 6 O at 2.89 to 3.20 Å, 1 F at 3.10 Å and 1 V at 3.58 Å, where O had 1 Se at 1.66 Å, 2 Sr at 2.59 Å, 5 O at 2.63 to 3.06 Å, 1 F at 3.03 Å and 1 V at 3.58 Å, and lies 0.4 Å off the site, and one Se atom has moved 1.0 Å away from the defect's site. At a charge of −1, with two unpaired electrons and 72% of the atoms' spin on one V and one Se, it has 2 Sr at 2.73 to 2.77 Å, 2 Se at 2.78 to 3.29 Å, 6 O at 2.84 to 3.15 Å and 1 F at 3.09 Å, where O had 1 Se at 1.66 Å, 2 Sr at 2.59 Å, 6 O at 2.63 to 3.20 Å and 1 F at 3.03 Å, and lies 0.3 Å off the site, and one Se atom has moved 1.0 Å away from the defect's site.", "Where a closed shell's last filled and first empty orbitals lay close in energy and were at least partly localised, our DFT code relaxed it in r²SCAN both without spin and as a triplet. For the charge of −1, where they lay 0.55 eV apart, the triplet lies 0.30 eV higher than the closed shell. Our DFT code then ran HSE06 on both spins, each held at its own structure in r²SCAN. The higher spin's energy is VASP's for the closed shell plus our DFT code's difference, and its atoms' spins are our DFT code's, by Hirshfeld's partition. In HSE06 the triplet at −1 is 0.17 eV lower than the closed shell, and takes its place. No state with opposed spins and no net moment was sought.", "At a charge of −1, HSE06 leaves a force of 1.0 eV/Å, net of any in the perfect cell, on an atom, so that state might gain up to some tenths of an eV by relaxing.", "Each charge's spin was chosen at a k-point that splits degenerate levels, and in PBEsol unless another came close there or a triplet was run as above, so a higher one may be the true one. Only the nearest neighbours are listed, so longer bonds may be left out.", "In the study in r²SCAN, the last electron at a charge of −1 is bound hardly more deeply, if at all, than one that traps itself in the perfect crystal, which gains 0.97 eV with its self-interaction avoided. So it may belong or pass to the host, and that charge may not be stable. In such a compound of V, HSE06's gap may be too wide as well as too narrow, and the levels' depths err with it."]}, "run_times": {"this_property": ["Our DFT code, r²SCAN single point (72 atoms, 12 k-points): 19 s on 16 vCPUs (AMD EPYC).", "Our DFT code, HSE06 single point with band energies (72 atoms, 4 k-points, bands at 1 k-point): 4.0 min on 32 vCPUs (AMD EPYC).", "Our DFT code, r²SCAN single point with band energies (72 atoms, 24 k-points, bands at 4 k-points): 27 s on 16 vCPUs (AMD EPYC).", "Our DFT code, r²SCAN DFPT Γ-point phonons, permittivity and Born charges with their ground state (72 atoms, 12 k-points, further k-points of its own for the field's response): 7.2 min on 16 vCPUs (AMD EPYC).", "pydefect, finite-size charge corrections, 16 runs: 2 to 5 s each on 4 vCPUs, summing to 54 s.", "Our DFT code, r²SCAN relaxation of a supercell's atoms, to compare its spins (144 atoms, 1 k-point, 4 steps): 13 min on 4 vCPUs (Intel Xeon).", "Our DFT code, r²SCAN relaxation of a supercell's atoms, to compare its spins (144 atoms, 1 k-point, spin-polarised, 15 steps): 18 min on 16 vCPUs (Intel Xeon).", "Our DFT code, HSE06 single point of a supercell, to compare its spins (144 atoms, 1 k-point): 29 min on 4 vCPUs (Intel Xeon).", "Our DFT code, HSE06 single point of a supercell, to compare its spins (144 atoms, 1 k-point, spin-polarised): 18 min on 16 vCPUs (Intel Xeon).", "Its runs, timed or not, include those on the perfect crystal, and the semilocal search for the defect's structures."]}}